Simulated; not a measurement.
{"formula": "Yb(NO3)3", "space_group": "P2_1/c", "property": "relaxed structure and formation energy", "method": {"name": "r²SCAN+rVV10", "program": "dft", "known_error": "On layered crystals in our tests, it missed measured formation enthalpies by 0.08 eV per atom and volumes by 1.9% on average. Its competing phases and elements may have used any of our builds. Put on one zero, their energies agreed within 0.13 meV per atom in nine of ten, but about one magnetic run in fifty ended in another state."}, "notes": ["The values with spin–orbit coupling rest on a further run, with no atom moved and the spins started along c. All the others leave it out.", "The hull is built from a list of measured and predicted phases of these elements, in the same method. Most of those were relaxed by a learned potential and then loosely by DFT, which in a few left the potential's cell as it was.", "A label such as N1 counts that element's sites, in the structure's order.", "The formation energy is relative to fcc Yb, N₂ molecules and O₂ molecules.", "Our list of phases has no other structure of this formula, so none was compared.", "r²SCAN binds trivalent Yb too weakly, by about 0.6 eV for each Yb atom beyond its usual error, and divalent YbCl₂ by 0.4, in our tests against measurement. It also puts Yb's filled 4f levels too high, which narrows the gap of a compound of divalent Yb or closes it.", "Beside the open 4f shell of trivalent Ce, Eu or Yb, the gap in r²SCAN+rVV10 usually opens at the 4f levels, and was 4 to 8 times too narrow in our tests on five oxides.", "r²SCAN+rVV10 can choose the wrong magnetic order, or give one to a crystal that really has none."], "caution": "Some of these results are doubtful; see the notes after them.", "values": {"formation_energy_eV_per_atom": -0.985, "energy_above_hull_meV_per_atom": 0, "cohesive_energy_eV_per_atom": 4.24, "band_gap_eV": 0.69, "gap_is_direct": false, "least_direct_gap_eV": 0.7, "density_g_per_cm3": 3.85, "volume_Å3_per_atom": 11.92, "magnetic_order": "antiferromagnetic", "kind_of_order_is_decided_in_this_method": false, "net_moment_μB_per_formula_unit": 0.0, "formation_energy_with_spin_orbit_eV_per_atom": -0.993, "band_gap_with_spin_orbit_eV": 0.64, "dimensions_of_bonding": 2, "is_polar": false, "nearest_neighbours_Å": {"N–O": 1.22, "Yb–O": 2.29}, "neighbours": {"Yb": "10 O at 2.29 to 2.62 Å", "N1, N2 and N3": "3 O at 1.22 to 1.29 Å", "O1, O2, O3, O4, O6, O7 and O8": "1 N at 1.23 to 1.26 Å and 1 Yb at 2.29 to 2.43 Å", "O5": "1 N at 1.29 Å and 2 Yb at 2.39 and 2.46 Å", "O9": "1 N at 1.22 Å and 1 Yb at 2.62 Å"}, "shortest_distances_of_other_pairs_Å": {"Yb–N": 2.78}, "lowest_mixture_of_other_formulas": [{"formula": "Yb(NO3)2", "space_group": "Pa-3", "share_of_atoms": 0.692, "formation_energy_eV_per_atom": -1.16, "structure_is_by_analogy": true}, {"formula": "N2O4", "space_group": "Im-3", "share_of_atoms": 0.231, "formation_energy_eV_per_atom": -0.233, "structure_is_from": "the Materials Project"}, {"formula": "O2", "space_group": "C2/m", "share_of_atoms": 0.077, "formation_energy_eV_per_atom": -0.068, "structure_is_from": "the Materials Project"}], "energy_above_that_mixture_meV_per_atom": -123}, "structure": {"cell": {"a": 10.839, "b": 6.037, "c": 9.484, "beta": 93.08}, "sites": [["Yb", "4e", 0.2375, 0.1818, 0.211], ["N", "4e", 0.0089, 0.1137, 0.671], ["N", "4e", 0.2882, 0.731, 0.1955], ["N", "4e", 0.3826, 0.2143, 0.9692], ["O", "4e", 0.048, 0.2467, 0.5821], ["O", "4e", 0.0815, 0.0672, 0.7755], ["O", "4e", 0.0956, 0.5338, 0.8436], ["O", "4e", 0.2194, 0.6765, 0.6021], ["O", "4e", 0.2636, 0.2332, 0.9565], ["O", "4e", 0.3151, 0.5316, 0.187], ["O", "4e", 0.3311, 0.6543, 0.7962], ["O", "4e", 0.4269, 0.1526, 0.0857], ["O", "4e", 0.4419, 0.2408, 0.3669]], "relaxed_in": "r²SCAN+rVV10", "before_relaxation": {"source": "a calculated one from the Materials Project", "space_group": "P2_1/c", "cell": {"a": 11.368, "b": 6.316, "c": 10.026, "beta": 91.15}, "sites": [["Yb", "4e", 0.2453, 0.1779, 0.2187], ["N", "4e", 0.0148, 0.1221, 0.6765], ["N", "4e", 0.2912, 0.7266, 0.1994], ["N", "4e", 0.3812, 0.2154, 0.9707], ["O", "4e", 0.06, 0.231, 0.5852], ["O", "4e", 0.0773, 0.0867, 0.7804], ["O", "4e", 0.0879, 0.5526, 0.8347], ["O", "4e", 0.2301, 0.6814, 0.6101], ["O", "4e", 0.2688, 0.2322, 0.9581], ["O", "4e", 0.309, 0.5308, 0.1939], ["O", "4e", 0.3343, 0.6645, 0.7935], ["O", "4e", 0.4236, 0.1611, 0.082], ["O", "4e", 0.4431, 0.245, 0.3722]]}}, "notes_on_the_results": {"notes": ["DFT reaches this structure both by itself and after a learned potential has taken the relaxation's first steps. No distortion of lower symmetry was looked for, except any that an order of spins or orbitals brings, so the crystal may be unstable against one.", "The lowest orders that were compared lie within 1 meV per magnetic atom of each other, so in this method the crystal would order only below about 10 K, if at all, unless other pairs of spins couple more strongly.", "Through its 10 O, Yb shares edges with 4 N, and corners with 2 Yb and 2 N. Through their 3 O, N1 and N2 each share an edge with 1 Yb, and a corner with 1 Yb. Through its 3 O, N3 shares edges with 2 Yb.", "The strongest bonds, judged by their lengths, form layers, and the shortest contact between those is O–O at 2.89 Å.", "The relaxed crystal is itself among the listed phases, one from the Materials Project, and the Materials Project or the COD lists a sample in its space group.", "The magnetic order is undecided, since the lowest states are too close to rank with confidence.", "The gap depends on the order: in r²SCAN+rVV10 and on the same k-points, another state, with a net moment of 0.5 μB per formula unit, has a gap that is 0.05 eV narrower.", "The band gap is indirect, from the zone-boundary point k = (0.5, 0, −0.5) to a point near k = (0.04, 0.35, −0.5). The least direct gap lies at the zone-boundary point k = (0.5, 0, −0.5). Here k is in the reciprocal axes of the conventional cell."]}, "run_times": {"relaxation_and_ground_state": ["The learned potential PET-MAD, first guess at the structure, which DFT may not use (52 atoms): 22 s on 4 vCPUs (AMD EPYC).", "r²SCAN+rVV10 single point, 23 runs: from 8 s (52 atoms, 24 k-points, light settings) to 70 s (52 atoms, 64 k-points, spin-polarised) on 16 vCPUs, summing to 14 min.", "r²SCAN+rVV10 relaxation, 6 runs (52 atoms, spin-polarised): from 23 s (18 k-points, 2 steps) to 2.6 min (72 k-points, 2 steps) on 16 vCPUs (AMD EPYC), summing to 7.5 min.", "r²SCAN+rVV10 single point with band energies, 3 runs (52 atoms, spin-polarised): from 85 s (24 k-points, bands at 14 k-points) to 4.1 min (72 k-points, bands at 98 k-points) on 16 vCPUs (AMD EPYC), summing to 8.2 min.", "r²SCAN+rVV10+SOC single point with band energies (52 atoms, 24 k-points, bands at 14 k-points): 1.7 min on 16 vCPUs (AMD EPYC).", "Together these used 8.3 vCPU-hours."]}}